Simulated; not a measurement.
{"material": "A free film of polar orthorhombic (Pca2₁) ZrO2 with (101) faces, 8 layers of cations thick, at its crystal's own lattice, with 5 × (H2O taken up) on each face of the cell", "series": ["A free film of polar orthorhombic (Pca2₁) ZrO2 with (101) faces, 8 layers of cations thick, at its crystal's own lattice, with both faces ended alike. What changes is the ending.", "A free film of a compound in the phase polar orthorhombic (Pca2₁) with (101) faces, 8 layers of cations thick, at its crystal's own lattice, with 5 × (H2O taken up) on each face of the cell. What changes is the compound.", "A free film of ZrO2 with faces that come from the fluorite cube's {110}, 8 layers of cations thick, at its crystal's own lattice, with 5 × (H2O taken up) on each face of the cell. What changes is the phase and its face.", "A free film of polar orthorhombic (Pca2₁) ZrO2 with (101) faces, 8 layers of cations thick, at its crystal's own lattice, with n × (H2O taken up) on each face of the cell. What changes is the number n."], "method": "Plane-wave PAW DFT in VASP 6.6.1, with static nuclei and a 600 eV cutoff, on a neutral periodic film of Zr16O42H20 with 14 Å of vacuum and a dipole correction. It was cut from the crystal's r²SCAN+rVV10 structure (indexed on a cell of 5.273, 5.062 and 5.085 Å at 90.0°, 90.0° and 90.0°), with a face of 5.062 × 7.325 Å at 90.0°. Energies are on a 2×1 k-mesh that is shifted off Γ. Levels are on a 2×2 one with Γ, which can miss a band's edge, and so are HSE06's energies, as differences from r²SCAN+rVV10's. One-shot HSE06 is HSE06's energy and levels on r²SCAN+rVV10's orbitals, without self-consistency. There is no vibrational energy, substrate or electrode. The learned potential PET-MAD, with an electrostatic term of ours, relaxed 2859 arrangements of a face on 2 cuts of the crystal, with the inside held, and then 103 whole films. It also relaxed 9 starts made from the forms that like films take at another thickness or strain, in a smaller cell or in a like compound. This film comes from such a start. With steps from PET-MAD, r²SCAN+rVV10 relaxed 7 structures, and this is the lowest that keeps the phase. The others ended +0.01, -0.19, +0.28, +0.37, +0.40 and +0.46 eV from it. One that only DFT keeps may have little or no barrier against leaving its phase. No larger cell was searched, and no other phase unless this film or a like one fell into it. Every atom was free, with no symmetry. The other functionals' values are single points on that structure and on its crystal's. By our own marks, a film keeps its phase if at most a twentieth of its middle layers' bonds break, as few are new, and as vectors they lie within 0.35 Å of the crystal's on average. A bond that moves by over 1.2 Å counts as broken.", "known_errors": ["r²SCAN+rVV10's adsorption energies of water, with no vibrations, against 10 heats measured on oxides' powders: 39% off on average (our mark is 25%), and 10 are too large in size; the changes between them are 59% off (mark 50%), and 26 of 33 go the right way. This missed our marks.", "r²SCAN+rVV10's adsorption energies of water and ammonia, with no vibrations, against 6 from thermal desorption off single faces of TiO2 and MgO: 24% off on average (our mark is 25%), and 5 are too large in size; the changes between them are 40% off (mark 50%), and 6 of 6 go the right way. This met our marks.", "r²SCAN+rVV10's surface energies with water, against 7 measured on powders: 62% off on average (our mark is 25%), and 0 are too large in size; the changes between them are 92% off (mark 50%), and 13 of 17 go the right way. This missed our marks.", "The crystals' ionisation energies in HSE06, one-shot or self-consistent, against 9 from photoemission on oxides and GaN: 7% off on average (our mark is 10%), and 3 are too large in size; the changes between them are 71% off (mark 50%), and 24 of 27 go the right way. This missed our marks.", "A search with twice the effort, from another seed, found a lower form, by over 0.02 J/m², in 3 of 34 films with an ending or moved ions that keep their phase. The largest gain was 0.09 J/m², or 8% of their mean surface energy.", "The records give the forms so found, but a film with no such start may have missed as much.", "With hydrogen on the faces, the levels depend on which of several nearly tied arrangements is lowest. In 33 of our first 94 watered films with several forms, those within 0.1 eV of each other differed by over 0.5 eV in the vacuum's step, and by up to 1.9 eV, or 30% of an ionisation energy.", "In PBEsol, Quantum ESPRESSO's energies for each area differ from VASP's by 1.1% on average, in 82 of our bare films.", "On average over the 319 of our bare ZrO2 films that had both, one-shot HSE06 differs from self-consistent HSE06 by 0.2% in the energy for each area, +0.05 eV (+0.6%) in the ionisation energy and +0.12 eV (+2.4%) in the gap."], "doubts": ["Some of these results are doubtful; see the notes after them."], "thickness_at_the_crystal's_density_nm": 1.46, "r²SCAN+rVV10_phase": "Of the 81 bonds that its middle has as cut, it has broken 0, and it has made 1 new. As vectors they lie 0.23 Å from the crystal's. The coordination there is 6.4. So it keeps its phase. It is only metastable, as another film that was found lies 0.19 eV a cell (12 meV per cation) lower in r²SCAN+rVV10, at the same lattice. Of the 81 bonds that that one's middle has as cut, it has broken 8, and it has made 7 new. As vectors they lie 0.53 Å from the crystal's. The coordination there is 6.5. So it has left its phase, as it was cut. Of the compound's crystals that we calculated, each turned and strained to fit, the nearest to its middle is polar orthorhombic (Pca2₁), with the atoms a root-mean-square 0.27 Å off, and the next is tetragonal (P4₂/nmc), at 0.27 Å. That is no close fit.", "energies": {"about": "The film's energy over that of its crystal and the gases, for the area of its two faces, so it's their mean. The cell takes up 10 H2O, as free molecules at 0 K.", "excess_energy_J_per_m2": {"r²SCAN+rVV10": -0.669, "r²SCAN": -0.638, "PBEsol": -0.749, "LDA": -1.3, "one-shot HSE06": -0.458}, "the_compound's_usual_phase": "monoclinic (P2₁/c)", "the_film's_energy_over_that_phase's_crystal_and_the_gases_meV_per_cation": {"r²SCAN+rVV10": -158.7, "r²SCAN": -134.5, "PBEsol": -164.3, "LDA": -336.0, "one-shot HSE06": -70.1}, "its_own_crystal's_part_of_that_meV_per_cation": {"r²SCAN+rVV10": 34.8, "r²SCAN": 50.0, "PBEsol": 52.3, "LDA": 40.1, "one-shot HSE06": 62.4}, "coverage": "13.48 × (H2O taken up) per nm²", "energy_of_the_change_from_the_bare_film_eV": {"for": "each (H2O taken up)", "r²SCAN+rVV10": -1.302, "r²SCAN": -1.175, "PBEsol": -1.172, "LDA": -1.538, "one-shot HSE06": -1.036, "methods_agree_on_the_sign": "yes"}}, "r²SCAN+rVV10_stress": {"about": "The film's stress beyond its crystal's, as the mean of its two faces. It's positive where a face would shrink, and x is along the cell's first axis.", "excess_stress_N_per_m": {"xx": -1.86, "yy": -0.84, "xy": -0.04}}, "r²SCAN+rVV10_polarisation": {"the_crystal's_bound_charge_by_formal_charges": "0.91 e on each face of the cell (39 μC/cm²), positive on the bottom", "cations'_mean_shift_against_the_anions_along_x_y_and_the_normal_A": {"in_the_crystal": [0.0, -0.201, -0.208], "in_the_film's_middle": [0.013, -0.127, -0.055]}, "about_that_shift": "The film's is the crystal's, plus the mean change in each middle cation's offset from the centre of the 8 anions that are its nearest in the unstrained crystal.", "that_shift_in_the_middle_along_the_crystal's_as_percent_of_it": 44}, "levels_eV": {"the_top's_vacuum_over_the_bottom's": {"r²SCAN+rVV10": 3.4, "r²SCAN": 3.4, "PBEsol": 3.24, "LDA": 3.3}, "about_the_edges": "Against the vacuum beside each face. The film's own edges are its last filled and first empty levels, wherever in the film they lie. The crystal's edges are those of the bulk, placed by the mean potential at the middle layers' cations, so they leave out surface states and confinement.", "the_film's_own_edges": {"r²SCAN+rVV10": {"top": {"ionisation_energy": 7.65, "electron_affinity": 4.35}, "bottom": {"ionisation_energy": 4.25, "electron_affinity": 0.96}, "gap": 3.29}, "one-shot HSE06": {"top": {"ionisation_energy": 8.45, "electron_affinity": 3.84}, "bottom": {"ionisation_energy": 5.05, "electron_affinity": 0.45}, "gap": 4.6}}, "the_crystal's_edges": {"r²SCAN+rVV10": {"top": {"ionisation_energy": 8.3, "electron_affinity": 3.91}, "bottom": {"ionisation_energy": 4.9, "electron_affinity": 0.52}, "gap": 4.38}, "one-shot HSE06": {"top": {"ionisation_energy": 9.04, "electron_affinity": 3.44}, "bottom": {"ionisation_energy": 5.65, "electron_affinity": 0.04}, "gap": 5.6}}, "change_in_the_crystal's_ionisation_energy_from_the_bare_film_as_the_faces'_mean": {"r²SCAN+rVV10": -0.19, "one-shot HSE06": -0.19, "methods_agree_on_the_sign": "yes"}}, "r²SCAN+rVV10_structure": {"about": "Coordinations are Hoppe's effective ones, with their weighted bond lengths. An anion's charge is Bader's, with its hydrogens'. A face's anions are those down to 1.2 Å under its outer layer of cations.", "space_group_within_0.05_A": "P1", "its_cut_leaves_two_like_faces": false, "the_crystal": {"coordination": 6.8, "bond_A": 2.148, "bader_charge_e": 2.68, "anions": ["4 O on 3 cations at 2.12 Å, -1.33 e", "4 O on 4 cations at 2.19 Å, -1.35 e"]}, "layers_of_cations_from_the_top": {"coordination": [6.5, 6.7, 6.4, 6.5, 6.3, 6.4, 6.3, 6.6], "bond_A": [2.14, 2.145, 2.132, 2.136, 2.128, 2.137, 2.13, 2.134], "bader_charge_e": [2.71, 2.69, 2.68, 2.69, 2.68, 2.69, 2.68, 2.71]}, "spacings_between_them_A": [1.854, 1.845, 1.849, 1.844, 1.844, 1.886, 1.688], "their_changes_from_the_crystal's_percent": [1.3, 0.8, 1.0, 0.7, 0.8, 3.1, -7.8], "each_face's_anions_and_any_foreign_ones_inside": {"top": ["3 O on 3 cations at 2.11 Å, -1.32 e", "2 OH on 1 cation at 2.10 Å, -0.67 e", "2 OH on 2 cations at 2.16 Å, -0.69 e", "2 OH2 on 0 cations, -0.00 e", "1 OH2 on 1 cation at 2.25 Å, -0.02 e"], "bottom": ["2 O on 3 cations at 2.09 Å, -1.32 e", "2 OH on 1 cation at 2.12 Å, -0.69 e", "1 OH on 2 cations at 2.17 Å, -0.70 e", "1 OH on 3 cations at 2.28 Å, -0.70 e", "2 OH2 on 0 cations, -0.01 e", "1 OH2 on 1 cation at 2.29 Å, -0.02 e"]}, "cell_A": [[5.062, 0.0, 0.0], [0.0, 7.325, 0.0], [0.0, 0.0, 35.6]], "fractional_positions": {"H": "0.7911 0.8976 0.8036; 0.2276 0.9263 0.7841; 0.8514 0.7717 0.7711; 0.4715 0.8605 0.7604; 0.4635 0.1394 0.7534; 0.9188 0.3666 0.7481; 0.5456 0.5835 0.7382; 0.3003 0.2893 0.7316; 0.1060 0.9660 0.7139; 0.0710 0.5198 0.7000; 0.8725 0.3320 0.2928; 0.6470 0.7718 0.2927; 0.6840 0.0711 0.2694; 0.0411 0.1482 0.2550; 0.4305 0.6227 0.2548; 0.9648 0.6588 0.2525; 0.4288 0.1386 0.2456; 0.8261 0.8400 0.2425; 0.2383 0.4044 0.2375; 0.1903 0.3212 0.1964", "O": "0.9337 0.8256 0.7933; 0.4066 0.9630 0.7758; 0.4885 0.2509 0.7368; 0.6232 0.7020 0.7339; 0.0027 0.3400 0.7244; 0.9330 0.9714 0.7027; 0.0784 0.6071 0.6784; 0.5731 0.4773 0.6751; 0.4885 0.0014 0.6747; 0.0527 0.2358 0.6482; 0.4561 0.7368 0.6283; 0.9379 0.8427 0.6263; 0.5200 0.2538 0.6222; 0.9569 0.4914 0.5941; 0.5288 0.9877 0.5773; 0.0530 0.0949 0.5733; 0.4795 0.5208 0.5722; 0.0443 0.7509 0.5406; 0.4800 0.2488 0.5266; 0.9567 0.3526 0.5210; 0.5233 0.7788 0.5197; 0.9631 0.0111 0.4882; 0.5242 0.5038 0.4748; 0.0464 0.6059 0.4686; 0.4808 0.0434 0.4686; 0.0469 0.2701 0.4357; 0.4878 0.7691 0.4250; 0.9699 0.8606 0.4172; 0.5293 0.2950 0.4162; 0.9950 0.5195 0.3789; 0.5061 0.0147 0.3707; 0.4969 0.5637 0.3693; 0.0152 0.1155 0.3625; 0.0431 0.7934 0.3316; 0.4174 0.2869 0.3253; 0.5306 0.7891 0.3145; 0.8823 0.4252 0.3122; 0.9728 0.0928 0.2779; 0.2723 0.5634 0.2644; 0.4891 0.0470 0.2637; 0.7902 0.7128 0.2472; 0.2206 0.2873 0.2221", "Zr": "0.7362 0.2234 0.6845; 0.7102 0.7504 0.6780; 0.2749 0.4781 0.6323; 0.2696 0.0080 0.6261; 0.7444 0.7419 0.5807; 0.7388 0.2687 0.5740; 0.2661 0.0015 0.5282; 0.2688 0.5273 0.5227; 0.7464 0.2616 0.4757; 0.7429 0.7866 0.4715; 0.2709 0.5202 0.4241; 0.2682 0.0456 0.4195; 0.7527 0.7847 0.3724; 0.7238 0.3006 0.3653; 0.2460 0.5507 0.3237; 0.2621 0.0266 0.3191"}}, "notes_on_the_results": {"doubts": ["By formal charges, the crystal's polarisation and any moved ions leave over 11 μC/cm² on each face. So its energy and stress include those of the field and the changed polarisation throughout it, and aren't its faces' own.", "The bare film that its change counts from is only metastable, 0.24 J/m² over one that has left the phase, in r²SCAN+rVV10.", "No barrier towards the lower film was calculated, so this one may only rest on a shoulder on the way there.", "Some of its molecules are on no cation, and can turn at little cost, so its levels and the vacuum's step are those of just one of many nearly tied arrangements."]}, "run_times": ["a crystal's r²SCAN+rVV10 relaxation in VASP, with steps from PET-MAD, 10 runs (12 to 24 atoms): 274 to 1,537 s each on 16 vCPUs (AMD EPYC, Intel Xeon).", "a search of the faces with the learned potential PET-MAD, 6 runs (48 to 78 atoms): 233 to 1,899 s each on 16 vCPUs (AMD EPYC, Intel Xeon).", "a film's r²SCAN+rVV10 relaxation in VASP, with steps from PET-MAD, 18 runs (48 to 78 atoms): 327 to 3,322 s each on 16 vCPUs (AMD EPYC, Intel Xeon).", "relaxations with the learned potential PET-MAD, 7 runs (48 to 78 atoms): 41 to 174 s each on 8 vCPUs (AMD EPYC, Intel Xeon).", "a film's single points in VASP, in r²SCAN+rVV10, r²SCAN, PBEsol and the LDA, with Bader's charges by critic2, 2 runs (48 to 78 atoms): 730 to 1,433 s each on 16 vCPUs (AMD EPYC).", "a film's one-shot HSE06 single point in VASP, after one in r²SCAN+rVV10, 2 runs (48 to 78 atoms): 880 to 1,627 s each on 16 vCPUs (AMD EPYC).", "a crystal's single points in VASP, in r²SCAN+rVV10, r²SCAN, PBEsol and the LDA, with Bader's charges by critic2 (12 atoms): 180 s on 8 vCPUs (AMD EPYC).", "a crystal's one-shot HSE06 single point in VASP, after one in r²SCAN+rVV10, 3 runs (12 atoms): 143 to 197 s each on 8 vCPUs (AMD EPYC, Intel Xeon).", "a crystal's single points in VASP, in r²SCAN+rVV10, r²SCAN, PBEsol and the LDA, with Bader's charges by critic2, 2 runs (12 atoms): 179 to 240 s each on 16 vCPUs (AMD EPYC).", "a film's HSE06 single point in VASP, after one in r²SCAN+rVV10 (48 atoms): 4,817 s on 32 vCPUs (Intel Xeon).", "a crystal's HSE06 single point in VASP, after one in r²SCAN+rVV10 (12 atoms): 1,358 s on 32 vCPUs (AMD EPYC).", "a crystal's r²SCAN+rVV10 relaxation in VASP, with steps from PET-MAD, 2 runs (12 atoms): 330 to 446 s each on 8 vCPUs (Intel Xeon).", "a molecule's r²SCAN+rVV10 relaxation in VASP, and its single points in the other functionals (3 atoms): 457 s on 16 vCPUs (AMD EPYC)."]}